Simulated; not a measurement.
{"formula": "Ag2SiS3", "space_group": "P2_1/c", "property": "core-level binding energy in X-ray photoemission", "of": {"line": "Si 2p3/2"}, "method": {"name": "HSE06 without the valence electrons' spin–orbit coupling, with a core electron taken out of one atom in a supercell of 48 atoms, and the valence electrons relaxed (ΔSCF)", "program": "dft", "known_error": "In our tests without moments, this calculation in HSE06 missed 25 measured lines of B to Ti by 0.45 eV on average, mostly on the low side."}, "notes": ["The hole leaves the supercell charged. The DFT code adds 0.34 eV for its periodic images, with the electrons' permittivity of 5.6 to 5.9 that it gives in r²SCAN.", "Counted from the valence band's top, an energy tells as much of that top as of the atom's charge, and a spectrum that is counted from the Fermi level would lie higher.", "The energies are the calculation's own, with no measured line to set their scale. In the supercell, the DFT code's search for a lower state of the electrons was off. Satellites, vibrations and surfaces are left out.", "The remaining notes are on the crystal's structure and ground state.", "r²SCAN puts Cu's and Ag's filled d levels too high, so such a compound's gap is typically 0.6 to 1.1 eV too narrow, and can close."], "caution": "The crystal's structure or ground state is in some doubt; see the notes after the results.", "values": {"binding_energy_from_the_valence_band_top_eV": 100.27, "counted_from": "the valence band's top"}, "structure": {"cell": {"a": 6.642, "b": 6.657, "c": 13.241, "beta": 118.19}, "sites": [["Ag", "4e", 0.0089, 0.1092, 0.3931], ["Ag", "4e", 0.2559, 0.5299, 0.7522], ["Si", "4e", 0.3447, 0.6547, 0.4995], ["S", "4e", 0.0589, 0.7499, 0.3485], ["S", "4e", 0.3478, 0.1705, 0.0199], ["S", "4e", 0.391, 0.7035, 0.1501]], "relaxed_in": "r²SCAN", "starting_structure": "a calculated one from the Materials Project"}, "ground_state": {"method": "r²SCAN", "program": "dft", "energy_above_hull_meV_per_atom": 3, "magnetic_order": "none"}, "notes_on_the_results": {"notes": ["The same calculation in plain r²SCAN gives 102.35 eV. Part of that difference is the core's own, and alike in all of the element's crystals.", "The remaining notes are on the crystal's structure and ground state.", "Learned potentials relaxed some other structures of this formula and put them higher, and DFT didn't calculate them, so one may still be lower."]}, "run_times": {"this_property": ["HSE06 single point (24 atoms, 16 k-points): 2.1 min on 16 vCPUs (AMD EPYC).", "r²SCAN DFPT permittivity and Born charges with their ground state (24 atoms, 36 k-points, 256-point k-mesh for the field's response in a reduced basis): 7.1 min on 16 vCPUs (AMD EPYC).", "pydefect, image-charge correction: 2 s on 4 vCPUs (Intel Xeon).", "HSE06 ΔSCF core-level binding energy from a ground state and a spin-polarised core-hole run (48 atoms, 8 k-points): 29 min on 32 vCPUs (AMD EPYC).", "r²SCAN single point (24 atoms, 16 k-points): 9 s on 4 vCPUs (AMD EPYC).", "r²SCAN ΔSCF core-level binding energy from a ground state and a spin-polarised core-hole run (48 atoms, 8 k-points): 44 s on 16 vCPUs (AMD EPYC).", "Together these used 18 vCPU-hours."]}}